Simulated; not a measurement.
{"formula": "VOF", "space_group": "P2_1", "property": "lattice thermal conductivity", "of": {"temperature_K": 600}, "method": {"name": "the phonons' Boltzmann equation with three-phonon, four-phonon and isotope scattering but none by spins, and wave-like tunnelling between branches, on forces from r²SCAN+U", "program": "The DFT code, phono3py 4.13 and FourPhonon 1.3, with our own scripts for the force constants", "known_error": "In our test of r²SCAN near 300 K on 44 crystals that are bonded in three dimensions, it lay typically 13% above single crystals' measured values and 50% above polycrystals', and one in ten was off by a factor of 2. None of those was a metal or a magnet, or held hydrogen."}, "notes": ["The crystal is taken as perfectly ordered, and any mixing of its elements on one kind of site, as in a solid solution, would usually lower the conductivity, and greatly if their masses differ widely.", "The conductivity is a mean over directions, for the perfect lattice as it is at 0 K, whether or not that survives to this temperature.", "The force constants were fitted to the forces in 142 randomly displaced supercells, with Born charges found by perturbation theory with PBEsol+U, on the crystal as relaxed in that, with a U of 2.4 eV on V.", "The forces are those of the ferromagnetic state that was calculated, at 0 K. Heat that the spins carry is left out, and so is their scattering of phonons. That scattering would lower the lattice's part, above all where the spins are disordered. In our test at 300 K, MnF₂, MnO and MnTe, and NiO and Fe₂O₃ with a U, came out at 0.7 to 1.4 times their measured conductivities, but Cr₂O₃ at 3.4 times.", "The strongest bonds set the cubic forces' share, which says little of a loosely held atom.", "The carriers' medians are weighted by the heat that each mode carries, and that of the free path needn't be the product of the other two. These medians follow whichever modes still carry the heat, so more scattering can raise them.", "Branches are counted from the lowest at each wavevector.", "The phonons' mesh has 405 wavevectors, and a listed mode's share of the heat is that of all its equivalent wavevectors together. The modes nearest Γ also stand for the longer waves that the mesh misses, so their shares, and those of the lowest frequencies, depend on the mesh.", "Tunnelling between branches is in the conductivity, and is left out of the shares of the heat and of the medians.", "An element's sites are numbered in the order in which the structure lists them.", "The heat capacity and the diffusivity too are the vibrations' alone.", "Wavevectors q are in the reciprocal axes of the conventional cell.", "The remaining notes are on the crystal's structure and ground state.", "In our tests on oxides, the gap in r²SCAN with a U missed measured ones by 0.5 eV on average, and was about as often too wide as too narrow.", "r²SCAN+U can choose the wrong magnetic order, or give one to a crystal that really has none."], "values": {"conductivity_W_per_m_K": 6.5, "conductivity_by_axis_W_per_m_K": {"a": 5.3, "b": 5.7, "c": 8.5}, "isotopically_pure_conductivity_W_per_m_K": 6.5, "conductivity_in_100_nm_grains_W_per_m_K": 5.4, "conductivity_by_axis_within_one_100_nm_grain_W_per_m_K": {"a": 4.3, "b": 4.7, "c": 7.0}, "frequency_below_which_heat_is_carried_in_100_nm_grains_cm-1": {"50%": 118, "90%": 246}, "percent_of_heat_by_the_lowest_three_branches_in_100_nm_grains": 62, "lattice_thermal_diffusivity_mm2_per_s": 1.9, "isochoric_heat_capacity_MJ_per_m3_K": 3.51, "heat_carriers": {"median_free_path_nm": 13, "median_speed_km_per_s": 3.9, "median_lifetime_ps": 3.2, "percent_of_heat_capacity_that_carries_half_the_heat": 1.4}, "frequency_below_which_heat_is_carried_cm-1": {"50%": 102, "90%": 220}, "percent_of_heat_by_frequency_cm-1": {"0 to 50": 15, "50 to 100": 34, "100 to 150": 27, "150 to 200": 11, "200 to 250": 5, "250 to 300": 3, "over 300": 5}, "percent_of_heat_by_branch": {"1": 31, "2": 18, "3": 19, "4": 4, "5": 2, "6": 4, "7 to 54": 22}, "modes_that_carry_the_most_heat": [{"branch": 3, "at": "q = (0, 0, 1/5)", "equivalent_wavevectors": 2, "frequency_cm-1": 63, "speed_km_per_s": 8.6, "lifetime_ps": 14, "percent_of_heat": 3.1}, {"branch": 3, "at": "q = (0, 1/9, 1/5)", "equivalent_wavevectors": 4, "frequency_cm-1": 84, "speed_km_per_s": 7.8, "lifetime_ps": 5.1, "percent_of_heat": 1.8}, {"branch": 3, "at": "q = (1/9, 0, 0)", "equivalent_wavevectors": 2, "frequency_cm-1": 54, "speed_km_per_s": 6.7, "lifetime_ps": 10, "percent_of_heat": 1.7}, {"branch": 3, "at": "q = (0, 1/9, 0)", "equivalent_wavevectors": 2, "frequency_cm-1": 54, "speed_km_per_s": 6.7, "lifetime_ps": 10, "percent_of_heat": 1.6}, {"branch": 1, "at": "q = (0, 1/9, 1/5)", "equivalent_wavevectors": 4, "frequency_cm-1": 42, "speed_km_per_s": 3.9, "lifetime_ps": 18, "percent_of_heat": 1.6}, {"branch": 2, "at": "q = (0, 0, 1/5)", "equivalent_wavevectors": 2, "frequency_cm-1": 32, "speed_km_per_s": 4.4, "lifetime_ps": 26, "percent_of_heat": 1.5}, {"branch": 1, "at": "q = (0, 0, 1/5)", "equivalent_wavevectors": 2, "frequency_cm-1": 30, "speed_km_per_s": 4.1, "lifetime_ps": 28, "percent_of_heat": 1.5}, {"branch": 1, "at": "q = (1/9, 1/9, 0)", "equivalent_wavevectors": 4, "frequency_cm-1": 29, "speed_km_per_s": 2.7, "lifetime_ps": 35, "percent_of_heat": 1.5}], "heat_capacity_weighted_anharmonic_linewidth_percent_of_frequency": 2.6, "cubic_forces_at_classical_thermal_displacements_percent_of_harmonic": 22, "four_phonon_percent_of_heat_carrying_phonons_scattering": 8, "tunnelling_percent_of_conductivity": 14}, "structure": {"cell": {"a": 4.623, "b": 4.637, "c": 9.231, "beta": 90.21}, "sites": [["V", "2a", 0.211, 0, 0.0835], ["V", "2a", 0.2208, 0.9912, 0.7487], ["V", "2a", 0.2803, 0.0522, 0.4168], ["O", "2a", 0.0555, 0.1975, 0.9158], ["O", "2a", 0.0651, 0.2054, 0.2517], ["O", "2a", 0.435, 0.8427, 0.583], ["F", "2a", 0.0409, 0.2314, 0.5831], ["F", "2a", 0.4417, 0.7894, 0.9167], ["F", "2a", 0.4627, 0.8174, 0.2492]], "relaxed_in": "r²SCAN+U (U = 1 eV on V)", "starting_structure": "a calculated one from the Alexandria database"}, "ground_state": {"method": "r²SCAN+U", "program": "dft", "energy_above_hull_meV_per_atom": 6, "magnetic_order": "ferromagnetic"}, "notes_on_the_results": {"notes": ["The conductivity would be 8% higher without four-phonon scattering, and unchanged in the relaxation-time approximation.", "Our own correction for the longest sound waves, which phono3py's mesh samples poorly, gives 10% of the conductivity.", "The grains' walls are taken to scatter every phonon. The conductivity in grains includes 0.91 W/(m K) of tunnelling, which was calculated again with the walls' scattering added to the modes' widths. The values by axis within one grain include tunnelling.", "Tunnelling isn't calculated again for the mean values without four-phonon scattering and with one isotope of each element, but is held at 0.91 W/(m K).", "By the fitted force constants, the lowest optical mode at Γ is 107 cm⁻¹, with 70% of its kinetic energy on F (26% on F1 and 22% on F3) and 30% on O (10% on O1 and 10% on O2); and the lowest mode of the waves that double the cell, at q = (0, 0, 1/2), is 73 cm⁻¹, moving the atoms mostly along a, with 62% of its kinetic energy on V (36% on V3 and 22% on V2), 21% on F (13% on F1) and 17% on O. A mode can be low because its atoms are heavy, so these shares needn't show which atom is held most loosely.", "A separate calculation of its harmonic spectrum, by frozen waves, found no imaginary mode at its own wavevectors.", "The remaining notes are on the crystal's structure and ground state.", "The crystal lies 6 meV per atom above another structure of this formula, one from our own calculations in space group Pmn2_1."]}, "run_times": {"this_property": ["Drawing of randomly displaced supercells: 4 s on 4 vCPUs (Intel Xeon).", "r²SCAN+U single point, 146 runs (spin-polarised): from 25 s (54 atoms, 12 k-points) to 7.5 min (90 atoms, 3×3×3 k-mesh) on 16 vCPUs, summing to 3.8 h.", "PBEsol+U single point, 4 runs (18 atoms, spin-polarised): from 17 s (24 k-points, light settings) to 36 s (48 k-points) on 4 vCPUs (Intel Xeon), summing to 1.8 min.", "PBEsol+U single point, 2 runs (18 atoms, spin-polarised): 19 s (180 k-points) and 44 s (192 k-points) on 16 vCPUs (Intel Xeon).", "PBEsol+U search for the lowest filling of the orbitals, 2 runs (18 atoms, 18 k-points, spin-polarised, light settings): 21 to 91 s each on 4 vCPUs (Intel Xeon).", "PBEsol+U relaxation (18 atoms, 100 k-points, spin-polarised, 5 steps): 33 s on 16 vCPUs (Intel Xeon).", "PBEsol+U single point with band energies, 3 runs (18 atoms, 180 k-points, spin-polarised): from 24 s (bands at 157 k-points) to 31 s (bands at 35 k-points) on 16 vCPUs, summing to 86 s.", "PBEsol+U DFPT permittivity and Born charges with their ground state (18 atoms, 180 k-points, further k-points of its own for the field's response, spin-polarised): 3.6 min on 16 vCPUs (Intel Xeon).", "phono3py and FourPhonon, phonon Boltzmann transport with three-phonon scattering and randomly sampled four-phonon processes, after a fit of force constants to given forces (18 atoms, 405 three-phonon q-points): 9.9 min on 16 vCPUs (AMD EPYC).", "Together these used 65 vCPU-hours."]}}